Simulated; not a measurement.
{"formula": "Li2Sn(OH)6·2H2O", "space_group": "P2_1/c", "property": "Seebeck coefficient against doping and temperature", "of": {"carriers": "holes"}, "method": {"name": "Boltzmann equation at a constant relaxation time, on HSE06's bands with spin–orbit coupling, as our own script fitted them to its levels and r²SCAN's", "program": "The DFT code and BoltzTraP2 26.3.1", "known_error": "In our only tests with gaps over 1 eV in r²SCAN, on three oxides and TiCoSb, whose gaps reach 2.2 eV, it fell short of all 14 measured coefficients, typically by a third. Our checks add no k-points between the lines that a note describes, so a value can occasionally be off by several times what they show, above all where many bands cross near an edge, as in a supercell."}, "notes": ["Each mass is that of one parabolic band with as many holes and the same conductivity or Seebeck coefficient.", "The values without an axis are for grains of all orientations side by side. In so low a symmetry the axes are the conductivity's principal ones, which are found anew at each doping and temperature.", "While one sign of carrier conducts, the coefficient depends on how the relaxation time changes with energy, and not on its length. The second set of values has scattering in proportion to the density of states, which in doped crystals missed measurements by more, nearly always falling short, and sometimes had the wrong sign.", "Doping only moves the Fermi level in the static crystal's bands, which is crude at 10²¹ per cm³. Phonon drag and polarons are left out, and whether the crystal can be so doped or so heated isn't calculated.", "The remaining notes are on the crystal's structure and ground state.", "The gap in r²SCAN+rVV10 is typically 20 to 30% too narrow, by our tests."], "caution": "Some of these results are doubtful; see the notes after them.", "structure": {"cell": {"a": 6.043, "b": 10.284, "c": 5.957, "beta": 117.98}, "sites": [["Li", "4e", 0.3274, 0.0665, 0.655], ["Sn", "2a", 0, 0, 0], ["O", "4e", 0.0896, 0.1165, 0.7721], ["O", "4e", 0.2111, 0.1202, 0.3074], ["O", "4e", 0.3261, 0.6057, 0.6051], ["O", "4e", 0.3497, 0.6281, 0.1792], ["H", "4e", 0.0646, 0.6227, 0.8894], ["H", "4e", 0.1507, 0.2103, 0.2885], ["H", "4e", 0.3014, 0.6972, 0.6328], ["H", "4e", 0.3594, 0.6242, 0.3515], ["H", "4e", 0.477, 0.1314, 0.3036]], "relaxed_in": "r²SCAN+rVV10", "starting_structure": "a measured one from the Crystallography Open Database"}, "values": {"net_doping_per_cm3": [1e+18, 1e+19, 1e+20, 1e+21], "seebeck_coefficient_microvolt_per_K": {"300 K": [830, 631, 433, 232], "600 K": [878, 680, 481, 282], "900 K": [916, 718, 519, 321]}, "seebeck_coefficient_with_scattering_by_density_of_states_microvolt_per_K": {"300 K": [851, 652, 455, 263], "600 K": [908, 710, 512, 313], "900 K": [926, 727, 529, 329]}, "seebeck_coefficient_by_axis_microvolt_per_K": {"best conducting": {"300 K": [838, 640, 441, 240], "600 K": [875, 677, 478, 279], "900 K": [908, 710, 511, 313]}, "second": {"300 K": [811, 613, 414, null], "600 K": [891, 692, 494, 297], "900 K": [938, 739, 541, 344]}, "third": {"300 K": [827, 629, 430, null], "600 K": [871, 672, 474, 276], "900 K": [null, null, null, null]}}, "conductivity_over_relaxation_time_1e18_per_ohm_m_s": {"300 K": [0.0015, 0.015, 0.15, 1.4], "600 K": [0.0011, 0.011, 0.1, 1.0], "900 K": [0.00091, 0.0091, 0.09, 0.89]}, "conductivity_over_relaxation_time_by_axis_1e18_per_ohm_m_s": {"best conducting": {"300 K": [0.0025, 0.025, 0.25, 2.4], "600 K": [0.0018, 0.018, 0.18, 1.7], "900 K": [0.0015, 0.015, 0.15, 1.5]}, "second": {"300 K": [0.001, 0.01, 0.1, 0.94], "600 K": [0.00072, 0.0072, 0.072, 0.7], "900 K": [0.00067, 0.0067, 0.067, 0.67]}, "third": {"300 K": [0.00099, 0.0099, 0.099, 0.92], "600 K": [0.00064, 0.0064, 0.064, 0.61], "900 K": [null, null, null, null]}}, "fermi_level_below_the_valence_band_top_eV": {"300 K": [-0.2, -0.14, -0.08, -0.02], "600 K": [-0.45, -0.33, -0.21, -0.09], "900 K": [-0.7, -0.52, -0.34, -0.16]}, "conductivity_mass_in_electron_masses": {"300 K": [19, 19, 19, 20], "600 K": [27, 27, 27, 28], "900 K": [31, 31, 31, 32]}, "seebeck_mass_in_electron_masses": {"300 K": [14, 14, 13, 13], "600 K": [9.8, 9.8, 9.8, 9.5], "900 K": [8.8, 8.8, 8.8, 8.7]}, "highest_power_factor_over_relaxation_time_1e10_W_per_m_K2_s": {"300 K": 7.6, "600 K": 8.1, "900 K": 9.2}, "doping_at_that_power_factor_per_cm3": {"300 K": 1e+21, "600 K": 1e+21, "900 K": 1e+21}, "seebeck_coefficient_at_that_power_factor_microvolt_per_K": {"300 K": 232, "600 K": 282, "900 K": 321}, "gap_of_these_bands_eV": 6.33}, "ground_state": {"method": "r²SCAN+rVV10", "program": "dft", "energy_above_hull_meV_per_atom": 0, "magnetic_order": "none"}, "notes_on_the_results": {"notes": ["The holes are so heavy that they may hop rather than move in bands, which the calculation assumes.", "The bands are r²SCAN's, corrected by a fit to HSE06's own levels at 37 k-points. Near the edges the fit misses a point that is left out of it by about 6 meV, on average.", "The bands have a gap of 6.33 eV, against a gap of 5.09 eV in r²SCAN with spin–orbit coupling.", "Within 0.3 eV of their top, the valence bands have maxima at the zone-boundary point k = (0.5, 0, 0) (one valley), at the zone-boundary point k = (0.5, 0.5, −0.5) (one valley, 0.01 eV lower), at the zone-boundary point k = (0.5, 0, 0) (one valley, 0.02 eV lower), at Γ (one valley, 0.08 eV lower) and further off at other points. Here k is in the reciprocal axes of the conventional cell. Valleys with a barrier of under 15 meV between them count as one. Where two bands cross, the interpolation can make the crossing look like a valley.", "The sums count the calculated bands' states within 1.2 eV of the band edges, with BoltzTraP2's limit on the Fermi function's argument (fd._FD_XMAX) set to 60. For the second set, our script finds the mean squared velocity at each energy in bins of 0.005 meV, on up to eight randomly shifted k-meshes.", "BoltzTraP2 interpolated the bands from 316 k-points that symmetry leaves distinct, and misses further points near the edges by about 1 meV. The crystal's lattice planes lie up to 10.3 Å apart, so each k-point near a band edge was put on a line of 12 across the zone, at right angles to those planes. As a check, the sums were repeated with lines of half as many, and with a Fourier series that is smoother from one line to the next, each time with other random shifts. That changes the given tables of Seebeck coefficients and conductivities by 5% or less, with a coefficient's size taken as at least 86 μV/K and at most 500. Any that it changes by over 5%, or doesn't give, is null, as is an axis's coefficient wherever its conductivity is. So is any mass or power factor that rests on one, or itself changes by over 10%, or whose best doping isn't settled.", "The highest power factor is sought among the dopings of 10¹⁷ to 10²¹ per cm³ that give the coefficient the carriers' own sign, and leave the Fermi level within 0.5 eV of the gap. At 300, 600 and 900 K it is still rising at one of those limits."]}, "run_times": {"this_property": ["r²SCAN single point (42 atoms, 32 k-points): 16 s on 4 vCPUs (AMD EPYC).", "r²SCAN single point (42 atoms, 132 k-points): 12 s on 16 vCPUs (AMD EPYC).", "r²SCAN single point with band energies, 2 runs (42 atoms, 32 k-points): 8 s (bands at 10 k-points) and 13 s (bands at 85 k-points) on 16 vCPUs (AMD EPYC).", "r²SCAN+SOC single point with band energies, 5 runs (42 atoms, 32 k-points): from 12 s (bands at 16 k-points) to 1.9 min (bands at 82 k-points) on 16 vCPUs, summing to 4.3 min.", "Gaussian-process model of a hybrid's correction to the bands, 3 runs: 1 to 2 s each on 4 vCPUs (AMD EPYC), summing to 5 s.", "HSE06+SOC single point with band energies, 2 runs (42 atoms, 12 k-points, light settings): 3.6 min (bands at 12 k-points) and 4.8 min (bands at 18 k-points) on 16 vCPUs (Intel Xeon).", "r²SCAN+SOC single point with band energies, 3 runs (42 atoms, 32 k-points, bands at 74 k-points): 2.6 to 3.6 min each on 16 vCPUs (Intel Xeon), summing to 9.6 min.", "BoltzTraP2, band interpolation and Boltzmann transport, 3 runs (42 atoms, 20 bands): from 36 s (198 irreducible k-points) to 39 s (316 irreducible k-points) on 4 vCPUs (AMD EPYC), summing to 1.9 min.", "BoltzTraP2, band interpolation and search for valleys (42 atoms, 20 bands, 100 irreducible k-points): 5 s on 4 vCPUs (AMD EPYC).", "Together these used 6.2 vCPU-hours."]}}